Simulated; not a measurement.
{"property": "capture of carriers at a defect's level", "host": "monoclinic HfO₂", "formula": "HfO2", "space_group": "P2_1/c", "defect": "Sn on a site of Hf next to an interstitial N", "symbol": "Sn_Hf–N_i", "level": "(+1/0)", "method": "Every value is calculated by DFT, and not measured, in our plane-wave PAW DFT code. Each is under its method's name: the screened hybrid HSE06; DD-r²SCAN, which is r²SCAN with a share of 1/ε∞ = 0.22 of unscreened exact exchange; the middle-range hybrid HISS; or plain r²SCAN, whose gap is too narrow. The cell has 144 sites, on r²SCAN's lattice, with one mean-value k-point and smooth cutoffs centred on 510 eV (HSE06 and HISS) and 540 eV (DD-r²SCAN and r²SCAN). Each charge's start came from a search of many sites, shapes and spins in r²SCAN and HSE06, on an earlier build. HSE06 relaxed those starts. To find two states that a downhill path joins, one charge's structure is then given the other charge and relaxed. Each method relaxed both states at those spins, and followed each along the line through the minima, with closed shells kept unpolarised. Lower electronic states were searched for at both minima's structures, and not at the other points. The points take a looser SCF tolerance than the default, which moved a test's energy by under 0.2 meV. Where the carrier leaves its orbital on the defect, the difference of the two curves is extended as a straight line. Levels have Kumagai and Oba's correction (Phys. Rev. B 89, 195205), and count from that method's own band edges. The ions beyond the cell are added, as a second vibration that a point charge displaces, to the relaxation energies, Huang–Rhys factors, light, barriers and cross-sections. Cross-sections follow Alkauskas, Yan and Van de Walle (Phys. Rev. B 90, 075202), on each method's anharmonic curves. All take HSE06's electron–phonon coupling with the bands within 26 meV of the edge, uncorrected for the cell's charge, and a point charge's Sommerfeld factor at HSE06's harmonic mean mass. That analysis is by our own code. There is no spin–orbit coupling, dispersion term, vibrational entropy or narrowing of the gap by vibrations.", "lab_check": {"result": "This kind missed most of the marks that were set before it was compared with measurements. Only its levels passed. The figures are HSE06's, mostly for Si, Ge and GaN, and no gate oxide or silicon nitride was checked.", "levels": "Passed in HSE06 and DD-r²SCAN, and missed in the other two. 55 of 57 were found, and missed by 0.13 eV on average (10% of the gap), and by up to 0.67. DD-r²SCAN's missed by 0.13, HISS's by 0.18 and r²SCAN's by 0.28. Differences within a host missed by 0.14 eV, which is 90% of their mean size, though those over 0.2 eV had the right sign in 93% of pairs. The only three in oxides (Ga₂O₃ and ZnO) were all about 0.4 eV too shallow (34 to 71% of their depth). HSE06's gaps of GaN and AlN are 8% too narrow, and the other hybrids' 5 to 16% too wide. Oxides' gaps may be further off.", "relaxation_energies": "Missed. 20 were too large by 0.17 eV on average (53% of the measured mean), as an offset and not a factor, and the other hybrids' were larger still. In GaN about 0.07 eV of that comes from how the measured ones are defined. Changes within a host were good to 28%, and those over 0.1 eV had the right sign in 96% of pairs. Ten phonon energies were 37% too low, largely as they leave out the ions beyond the cell.", "light": "Missed. All 16 energies were too low, by 0.45 eV on average (17%; DD-r²SCAN's missed by 12% and HISS's by 11%) and by up to 1.3 in ZnO, though changes over 0.2 eV within a host all had the right sign. Ten widths in GaN were within 11% on average, but their order was unreliable.", "cross_sections": "Missed badly. 30 of 44 got a value. The 16 that release under three times their relaxation energy were off by a median factor of 10, and by up to 10⁵. The other 14 were off by a median factor of about 6,000, and by up to 10¹⁰ or more, nearly all too low, as were all 7 at attractive centres.", "barriers": "Missed. The cross-sections' own had a value for only 11, which missed by 0.02 eV on average, or as much as their size. Of the 16 classical barriers on the curves, 8 were under 0.1 eV, and the rest were 0.12 to 2.3 eV. So a high barrier or a small cross-section here doesn't show that the real capture is slow."}, "known_error": "A random sample, of 69 levels of 25 defects, was repeated in HSE06 in a cell about twice as large, at one k-point. In gaps over 2 eV the levels moved by 0.3% of the gap on average, the relaxation energies by 1.5% of their mean and the barriers by 5% of theirs. In narrower gaps those were 1.3%, 7% and 27%, the last mostly in a few cases. Cross-sections typically moved under twofold, but at worst by over 10⁵ (in Ge). By the later, fuller set of those repeats, about one in nine distances between the minima, and one in seven Huang–Rhys factors, moved by 10% or more. Searching 26 crossings in all coordinates changed their barriers by about 20% of their mean, and lowered 5 by over 0.1 eV. In a small cell, VASP's HSE06 repeated 172 sums of the two relaxation energies to 0.3% of their mean in the wider gaps, and to 0.5% in the narrower. In one more it ended in another electronic state, and was 55% higher. A barrier that rests on an extended curve is rough. Searching 61 defects again, with three times the random moves, found a lower state at 7 of their 183 stable charges (4%).", "definitions": "Q is the mass-weighted distance along the straight line from the higher charge's minimum (x = 0) to the lower's (x = 1). A charge's relaxation energy is its energy at the other's structure above its own minimum. Its phonon energy is from the cell's curvature along Q about that minimum, and its Huang–Rhys factor counts the phonons in its relaxation. A barrier on the curves is the least classical energy at which the two states meet, with the carrier at its band's edge. Tunnelling or a crossing off the line can make a real activation energy far lower, and a repulsive centre's field adds to it. Marcus's is (released − λ)²/4λ, for the mean relaxation energy λ, where the two are within twofold. A capture is inverted if it releases more than the final charge's relaxation energy. Light's energies are vertical ones, between the level and that band's edge. They're given where they lie in the gap and both charges keep the carrier on the defect, and don't show that it glows. A width is at half height, for a Gaussian. It takes one vibration along the line for all those in the cell, and so is narrower than they would give wherever soft and stiff ones both take part. A cross-section is for direct capture by many phonons alone, into one final structure, and is the coefficient over √(3kT/m), with the density-of-states mass. It leaves out capture through excited or hydrogen-like states, other vibrations, Auger capture and light, so a real one can be far larger. The carrier is taken to be in its band, though many oxides trap holes by themselves. A host's atom between the sites, with an empty site beside it, has sometimes just swung aside by about 1 Å, with its bonds whole. A small v is a vacancy.", "notes_with_values_in_HSE06_unless_they_name_another_method": ["In this host HSE06 traps a hole with no defect, about 0.11 eV from its band's edge. So a defect binds one only by as much as its level is deeper than that.", "Some of these results are doubtful; see the notes after them."], "band_gap_eV": {"HSE06": 5.72, "DD-r²SCAN": 6.58, "HISS": 6.58, "r²SCAN": 4.59}, "level_above_valence_band_eV": {"HSE06": 4.42, "DD-r²SCAN": 4.98, "HISS": 5.18, "r²SCAN": 3.66}, "distance_between_the_minima_u½Å": {"HSE06": 2.19, "DD-r²SCAN": 2.42, "HISS": 2.47, "r²SCAN": 2.07}, "longest_move_of_an_atom_Å": {"HSE06": 0.27, "DD-r²SCAN": 0.3, "HISS": 0.31, "r²SCAN": 0.25}, "part_of_each_relaxation_energy_from_ions_beyond_the_cell_eV": 0.28, "states": [{"charge": 1, "net_spin_μB": 0, "structure_in_HSE06": "One N lies between the sites, with 2 O at 1.43 to 1.48 Å and 2 Hf at 2.14 to 2.43 Å. One Sn lies on a 7-fold site of Hf, with 7 O at 2.01 to 2.39 Å. Those two atoms are 2.98 Å apart.", "relaxation_energy_eV": {"HSE06": 1.43, "DD-r²SCAN": 1.56, "HISS": 1.65, "r²SCAN": 1.29}, "phonon_energy_meV": {"HSE06": 51, "DD-r²SCAN": 50, "HISS": 51, "r²SCAN": 50}, "Huang_Rhys_factor": {"HSE06": 26.0, "DD-r²SCAN": 29.0, "HISS": 30.0, "r²SCAN": 24.0}}, {"charge": 0, "net_spin_μB": 1, "structure_in_HSE06": "One N lies between the sites, with 2 O at 1.41 to 1.49 Å and 2 Hf at 2.15 to 2.48 Å. One Sn lies on a 7-fold site of Hf, with 7 O at 2.06 to 2.50 Å. Those two atoms are 3.01 Å apart.", "relaxation_is_a_rough_one_from_an_extended_curve_in": "r²SCAN", "relaxation_energy_eV": {"HSE06": 1.15, "DD-r²SCAN": 1.21, "HISS": 1.31, "r²SCAN": 1.0}, "phonon_energy_meV": {"HSE06": 40, "DD-r²SCAN": 37, "HISS": 38, "r²SCAN": 39}, "Huang_Rhys_factor": {"HSE06": 25.0, "DD-r²SCAN": 28.0, "HISS": 30.0, "r²SCAN": 22.0}}], "electron_capture": {"reaction": "Sn_Hf–N_i(+1) + e⁻ → Sn_Hf–N_i(0)", "centre": "attractive", "energy_released_eV": {"HSE06": 1.29, "DD-r²SCAN": 1.6, "HISS": 1.4, "r²SCAN": 0.92}, "barrier_rests_on_an_extended_curve_in": "HSE06, DD-r²SCAN, HISS and r²SCAN", "barrier_on_the_curves_eV": {"HSE06": 0.01, "DD-r²SCAN": 0.06, "HISS": 0.0, "r²SCAN": 0.0}, "Marcus's_barrier_eV": {"HSE06": 0.0, "DD-r²SCAN": 0.01, "HISS": 0.0, "r²SCAN": 0.01}, "emitted_light_eV": {"HSE06": 0.15, "DD-r²SCAN": 0.39, "HISS": 0.09}, "absorbed_light_that_frees_the_carrier_eV": {"HSE06": 2.72, "DD-r²SCAN": 3.16, "HISS": 3.04, "r²SCAN": 2.22}, "doubts_on_the_cross_section": "A value over 2.7e-14 cm² passes what s-wave scattering allows at 300 K, so it only shows that the capture is very fast.", "direct_multiphonon_cross_section_at_300_K_cm²": {"HSE06": 4e-13, "DD-r²SCAN": 1.7e-13, "HISS": 5.1e-13, "r²SCAN": 3.8e-13}, "its_range_among_the_hybrids_in_decades": 0.5, "in_HSE06": {"coupling_eV_per_u½Å": 0.057, "coupling_taken_at": "Sn_Hf–N_i(0)", "Sommerfeld_factor_at_300_K": 10.0, "coefficient_at_300_K_cm³_per_s": 3.7e-06, "cross_section_cm²": {"150 K": 8.1e-13, "450 K": 2.6e-13}, "its_activation_energy_near_300_K_eV": -0.03}}, "hole_capture": {"reaction": "Sn_Hf–N_i(0) + h⁺ → Sn_Hf–N_i(+1)", "centre": "neutral", "energy_released_eV": {"HSE06": 4.42, "DD-r²SCAN": 4.98, "HISS": 5.18, "r²SCAN": 3.66}, "barrier_on_the_curves_eV": {"DD-r²SCAN": "over 2.5", "HISS": "over 2.5"}, "Marcus's_barrier_eV": {"HSE06": 1.92, "DD-r²SCAN": 2.32, "HISS": 2.32, "r²SCAN": 1.37}, "emitted_light_eV": {"HSE06": 3.0, "DD-r²SCAN": 3.42, "HISS": 3.53, "r²SCAN": 2.37}, "its_width_at_0_K_eV": {"HSE06": 0.62, "DD-r²SCAN": 0.62, "HISS": 0.64, "r²SCAN": 0.6}, "absorbed_light_that_frees_the_carrier_eV": {"HSE06": 5.57, "DD-r²SCAN": 6.2, "HISS": 6.48}, "doubts_on_the_cross_section": "In HSE06 the capture releases over three times its relaxation energy, where one vibration gives far too little, and other routes usually take over.", "direct_multiphonon_cross_section_at_300_K_cm²": {"HSE06": "under 1e-24", "DD-r²SCAN": "under 1e-24", "HISS": "under 1e-24", "r²SCAN": "under 1e-24"}, "in_HSE06": {"coupling_eV_per_u½Å": 0.0053, "coupling_taken_at": "Sn_Hf–N_i(+1)", "Sommerfeld_factor_at_300_K": 1.0}}, "agreement_between_methods": {"the_level_lies": {"in the gap's upper half": "HSE06, DD-r²SCAN, HISS and r²SCAN"}, "the_lower_barrier_on_the_curves_is": {"the electron's": "HSE06, DD-r²SCAN, HISS and r²SCAN"}, "the_electron's_capture_is": {"inverted": "HSE06, DD-r²SCAN and HISS", "not inverted": "r²SCAN"}, "the_hole's_capture_is": {"inverted": "HSE06, DD-r²SCAN, HISS and r²SCAN"}, "range_of_λ_among_the_hybrids_as_percent_of_its_mean": 14}, "atoms_in_HSE06": {"orbital_that_takes_the_carrier": "By Löwdin's projections at x = 0.5 and one k-point, which can make like atoms differ, it has 46% on Sn1 (mostly s) and 5% on O3 (mostly p), and 3% on the half of the atoms that is furthest from the defect.", "bonds_and_near_distances_that_change_most_Å_from_+1_to_0": ["O6–Sn1 2.120 → 2.465", "O7–Sn1 2.154 → 2.357", "O1–Sn1 2.395 → 2.502", "O6–Hf4 2.301 → 2.203", "Hf5–O6 2.209 → 2.129", "O7–Hf3 2.291 → 2.211"], "columns": "atom | place at x = 0, in Å from the defect's middle | move to x = 1, in Å | moments at x = 0 and 1, in μB | Bader charges likewise", "nearest_atoms": ["N1 | -0.60 -1.14 -0.75 | 0.01 0.01 -0.03 | 0.00 0.00 | -0.17 -0.18", "Sn1 | 0.60 1.14 0.75 | -0.06 0.02 0.05 | 0.00 0.41 | 2.62 2.08", "O1 | -0.38 0.20 -1.22 | -0.02 -0.03 -0.08 | 0.00 0.04 | -0.94 -0.93", "O2 | -0.79 -1.97 -1.96 | 0.02 -0.04 -0.02 | 0.00 0.00 | -0.99 -1.00", "O3 | -0.55 -0.29 1.55 | -0.06 -0.05 0.05 | 0.00 0.07 | -1.32 -1.32", "O4 | -1.10 2.16 0.36 | -0.10 0.02 0.00 | 0.00 0.06 | -1.34 -1.35", "O5 | 1.27 2.49 2.14 | 0.02 0.07 0.07 | 0.00 0.07 | -1.38 -1.39", "O6 | 2.07 -0.04 -0.24 | 0.21 -0.12 -0.12 | 0.00 0.07 | -1.38 -1.39", "Hf1 | 1.21 -1.18 -1.89 | 0.03 0.01 0.00 | 0.00 0.01 | 2.70 2.69", "O7 | 1.66 2.57 -0.46 | 0.12 0.10 -0.05 | 0.00 0.06 | -1.39 -1.39", "O8 | 1.80 -0.02 2.40 | 0.02 -0.04 0.05 | 0.00 0.04 | -1.39 -1.39", "Hf2 | -2.16 -1.49 1.08 | -0.01 -0.02 0.01 | 0.00 0.01 | 2.78 2.77", "O9 | -1.17 -3.20 0.52 | 0.00 -0.01 0.00 | 0.00 0.00 | -1.34 -1.35", "O10 | -2.99 -0.01 -0.25 | -0.01 -0.01 0.00 | 0.00 0.00 | -1.40 -1.40", "Hf3 | 2.85 3.64 1.18 | 0.01 0.00 -0.01 | 0.00 0.01 | 2.78 2.77", "Hf4 | 3.29 1.50 -1.45 | -0.01 -0.01 0.00 | 0.00 0.02 | 2.77 2.77", "Hf5 | 2.83 -1.55 1.18 | -0.01 0.01 -0.02 | 0.00 0.01 | 2.78 2.78"]}, "curves_in_HSE06": {"columns": "x | Q in u½Å | the cell's energy in eV above its own minimum, of Sn_Hf–N_i(+1) | of Sn_Hf–N_i(0). Brackets mark a point that the curve leaves out, as one charge's electrons are changing their state there or before it, and a dash one that wasn't obtained.", "points": ["-1.09 | -2.39 | 2.650 | –", "-0.85 | -1.86 | 1.441 | –", "-0.59 | -1.30 | 0.635 | –", "-0.32 | -0.71 | 0.173 | (1.355)", "0.00 | 0.00 | 0.000 | 0.861", "0.25 | 0.55 | 0.086 | 0.507", "0.50 | 1.09 | 0.321 | 0.229", "0.75 | 1.64 | 0.680 | 0.057", "1.00 | 2.19 | 1.141 | 0.000", "1.39 | 3.04 | 2.033 | 0.136", "1.82 | 3.99 | 3.227 | 0.588", "2.29 | 5.00 | 4.686 | 1.385", "2.79 | 6.10 | 6.452 | 2.583"]}, "host_crystal": {"primitive_cell_Å": ["5.1136 0.0000 -0.0068", "0.0000 5.1816 0.0000", "-0.8647 0.0000 5.2237"], "supercell_matrix": [[-1, 2, -1], [1, 2, 1], [2, -1, -1]], "nearest_image_Å": 12.4, "means_over_directions_in_r²SCAN": {"optical_permittivity": 4.55, "static_permittivity": 17.6, "mean_longitudinal_optical_phonon_meV": 83}, "masses_of_one_band_and_valley_in_HSE06": {"electron": {"density_of_states": 1.6, "harmonic_mean": 1.3}, "hole": {"density_of_states": 3.1, "harmonic_mean": 2.7}}}, "notes_on_the_results": {"notes_with_values_in_HSE06_unless_they_name_another_method": ["This Sn_Hf–N_i(0) lies 2.05 eV above the lowest that was found at that charge, and so is metastable. The level between the two charges' lowest states is at 2.37 eV from the valence band's edge.", "In HISS the curves leave out one or more points at or between the minima, from where the energy or slope breaks from their trend, so barriers beyond that are less sure."]}, "run_times": ["HSE06 relaxation and search for lower electronic states in our DFT code, 4 runs (145 atoms): 31 to 215 s each on one H100.", "HSE06 in our DFT code: both charges' relaxations, the points of both curves, and the searches for lower electronic states (145 atoms): 219 s on one H100.", "HSE06 relaxation of the perfect supercell, and band edges in the primitive cell, in our DFT code (144 atoms): 19 s on one H200.", "HSE06 electron–phonon couplings with the band edges in our DFT code (145 atoms): 149 s on one H100.", "DD-r²SCAN in our DFT code: both charges' relaxations, the points of both curves, and the searches for lower electronic states (145 atoms): 300 s on one H100.", "DD-r²SCAN relaxation of the perfect supercell, and band edges in the primitive cell, in our DFT code (144 atoms): 17 s on one H200.", "HISS in our DFT code: both charges' relaxations, the points of both curves, and the searches for lower electronic states (145 atoms): 268 s on one H100.", "HISS relaxation of the perfect supercell, and band edges in the primitive cell, in our DFT code (144 atoms): 49 s on one H200.", "r²SCAN in our DFT code: both charges' relaxations, the points of both curves, and the searches for lower electronic states (145 atoms): 1,060 s on 32 vCPUs (Intel Xeon 6975P-C).", "r²SCAN relaxation of the perfect supercell, and band edges in the primitive cell, in our DFT code (144 atoms): 20 s on 32 vCPUs (AMD EPYC)."]}